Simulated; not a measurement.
{"formula": "GdTaO4", "space_group": "Cmc2_1", "property": "band gap and magnetic moments under pressure", "method": {"name": "r²SCAN, from cells of slightly less and more volume with the shape and atoms relaxed, at 0 K", "program": "dft", "known_error": "In our tests of r²SCAN on nine mostly stiff crystals without moments, the gap's dE/d ln V was on average 1.0 eV from the measured one and its dE/dP 7 meV per GPa, though a soft crystal's error per GPa can be many times that, and those tests say nothing of a magnet's slopes."}, "notes": ["The slopes leave out spin–orbit coupling, which can change them.", "The remaining notes are on the crystal's structure and ground state.", "In a wide-gap oxide of Ti, V, Nb, Ta, Mo or W, the gap in r²SCAN is typically 0 to 15% below the measured edge of absorption, by our tests.", "r²SCAN can choose the wrong magnetic order, or give one to a crystal that really has none."], "values": {"gap_slope_with_pressure_meV_per_GPa": 13.5, "gap_slope_with_log_volume_eV": -1.39, "least_direct_gap_slope_with_log_volume_eV": 1.53, "log_moment_slope_with_log_volume": 0.01, "hydrostatic_bulk_modulus_GPa": 103}, "structure": {"cell": {"a": 3.88, "b": 14.958, "c": 5.468}, "sites": [["Gd", "4a", 0, 0.1865, 0], ["Ta", "4a", 0, 0.4152, 0.0564], ["O", "4a", 0, 0.0949, 0.6039], ["O", "4a", 0, 0.2995, 0.2739], ["O", "4a", 0, 0.3341, 0.7835], ["O", "4a", 0, 0.473, 0.398]], "relaxed_in": "r²SCAN", "starting_structure": "a calculated one from the Alexandria database"}, "ground_state": {"method": "r²SCAN", "program": "dft", "energy_above_hull_meV_per_atom": 70, "band_gap_eV": 3.99, "band_gap_with_spin_orbit_eV": 3.94, "magnetic_order": "antiferromagnetic"}, "notes_on_the_results": {"notes": ["With 2% less and more volume (steps of 0.02 in ln V), and the shape and atoms relaxed, in the same magnetic order, the pressure changes by +2.18 and −1.93 GPa, which is a bulk modulus of 103 GPa. Each 1% of volume changes a by 0.09%, b by 0.69% and c by 0.22%.", "The r²SCAN gap changes by +28 meV when squeezed and by −27 meV when stretched, so dE/d ln V is −1.39 eV and dE/dP is 13.5 meV per GPa.", "The least direct gap changes by −28 meV when squeezed and by +33 meV when stretched, so its dE/d ln V is 1.53 eV and its dE/dP is −14.8 meV per GPa.", "The integral of the spin density's size, which is 1.17 μB per atom, changes by −0.02% when squeezed and by +0.03% when stretched, so d ln m/d ln V is 0.01.", "The remaining notes are on the crystal's structure and ground state.", "The crystal lies 70 meV per atom above another structure of this formula, one from the Materials Project in space group P2/c."]}, "run_times": {"this_property": ["r²SCAN relaxation in a fixed cell, 6 runs (12 atoms, 288 k-points, spin-polarised): from 46 s (5 steps) to 74 s (7 steps) on 16 vCPUs (AMD EPYC), summing to 5.5 min.", "r²SCAN single point with band energies, 3 runs (12 atoms, 288 k-points, bands at 65 k-points, spin-polarised): 21 to 27 s each on 16 vCPUs (AMD EPYC), summing to 73 s.", "Together these used 1.8 vCPU-hours."]}}